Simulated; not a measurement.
{"formula": "Fe2Ni6Rh", "space_group": "C2/m", "property": "orbital make-up of the electronic states", "method": {"name": "r²SCAN, with Löwdin's projections of the states", "program": "our DFT code", "known_error": "In our tests on 61 crystals, our DFT code and VASP agreed within 0.05 eV on a centre and 1 point on a share nine times in ten, but another choice of orbitals often changes a share by 10 to 60% of itself, and typically moves a centre by 0.1 eV, or by 0.3 for an early metal's d and 0.7 for a metal's p."}, "notes": ["Our DFT code projects the states on free atoms' orbitals, made orthogonal by Löwdin's method, and our own script averages over energy, so counts and shares are approximate.", "A shell's centre is the mean energy of the middle 80% of its filled states, over all its element's atoms, and its marks are the means around their 10% and 90% points. Its count includes its share of the bonds, so a formally empty shell has one too.", "Energies are from the Fermi level, and states are counted down to −12 eV. A shell may have gaps between its marks, so its centre is a mean and needn't be a level. Weight in a distant band can pull a mark far out, and the centre too.", "Densities of states are of both spins, and are converged to about 5%, except beside narrow peaks and in dips. Those at the Fermi level are averaged over about 0.1 eV, so beside a steep edge they take in its tail.", "The rest of the states lies in shells that aren't named, such as most elements' outer s, or in no orbital, as between the atoms. Most metals' empty p shells aren't projected on, so their neighbours' counts and shares take in part of that weight.", "The remaining notes are on the crystal's structure and ground state.", "r²SCAN puts the magnetic metals Cr, Fe and Co too low in energy beside many of their compounds, so one that has been made can seem unstable, most of all where that element is among its competing phases.", "r²SCAN can give a metal moments that are too large, or that the real one lacks, and can choose the wrong order."], "caution": "The crystal's structure or ground state is in some doubt; see the notes after the results.", "values": {"filled_shells": {"Fe 3d": {"electrons_per_atom": 6.6, "centre_eV": -3.49, "lower_mark_eV": -5.3, "upper_mark_eV": -1.2}, "Ni 3d": {"electrons_per_atom": 8.8, "centre_eV": -2.33, "lower_mark_eV": -4.3, "upper_mark_eV": -0.9}, "Rh 4d": {"electrons_per_atom": 8.4, "centre_eV": -3.21, "lower_mark_eV": -5.4, "upper_mark_eV": -0.8}}, "states_at_the_fermi_level_per_eV_per_atom": 0.7, "mean_states_per_eV_per_atom_in_ranges_from_the_fermi_level": {"−1.5 to 0 eV": 1.48, "−0.3 to 0 eV": 0.66, "0 to 0.3 eV": 0.82, "0 to 1.5 eV": 0.87}, "shares_at_the_fermi_level_percent": {"Ni 3d": 64, "Fe 3d": 14, "Rh 4d": 9, "the rest": 13}, "states_at_the_fermi_level_per_eV_per_atom_of_its_element": {"Fe 3d": 0.44, "Ni 3d": 0.67, "Rh 4d": 0.57}}, "structure": {"cell": {"a": 8.013, "b": 3.548, "c": 7.552, "beta": 109.14}, "sites": [["Fe", "4i", 0.3276, 0, 0.7699], ["Ni", "4i", 0.0005, 0, 0.6616], ["Ni", "4i", 0.3344, 0, 0.1152], ["Ni", "4i", 0.3349, 0, 0.4475], ["Rh", "2a", 0, 0, 0]], "relaxed_in": "r²SCAN", "starting_structure": "a calculated one from the Alexandria database"}, "ground_state": {"method": "r²SCAN", "program": "our DFT code", "energy_above_hull_meV_per_atom": 38, "magnetic_order": "ferromagnetic"}, "notes_on_the_results": {"notes": ["Within 1.5 eV of the Fermi level the density of states, per eV and atom and averaged over about 0.1 eV, is highest (2.67) at −1.35 eV. Within 1.5 eV of the Fermi level it is lowest (0.62) at +0.60 eV.", "The remaining notes are on the crystal's structure and ground state.", "The ground state leaves out spin–orbit coupling, which is strong on Rh, and can change or remove the moments, and with them the order and any gap."]}, "run_times": {"this_property": ["Our DFT code, r²SCAN single point with density of states (9 atoms, 11×11×11 k-mesh, 21×21×21 k-mesh for the density of states, spin-polarised): 4.5 min on 16 vCPUs (AMD EPYC)."]}}